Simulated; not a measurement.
{"reaction": "ReO3Me → ReO2Me + O", "what": "Loss of O from methyltrioxorhenium as an atom, in the gas", "ligands": {"Me": "methyl"}, "about": "Each species is calculated as one uncharged molecule in vacuum, in its lowest form found, whatever its form in a real solid, liquid or vapour. Molecules are chosen to fill series, and some have never been made.", "method": {"program": "The DFT code, in Gaussian basis sets, with all electrons and scalar relativity (X2C).", "structures": "Shapes, conformers and spins were searched with the learned potential OrbMol-v2. The lowest few of each spin were then relaxed in PBE0-D3(BJ), which also gave the harmonic vibrations. That used x2c-TZVPPall on C and H, and the energies' basis on other atoms.", "energies": "Single points on those structures, each with a search for lower electronic states, in x2c-TZVPPall (quadruple zeta from K on) with added diffuse functions, and with no counterpoise correction. Open shells are unrestricted, and so is a singlet where that lowers it. Each species has the spin that is lowest in ωB97M-V, which is the main method. ωB97M(2) is a double hybrid. Its second-order term can fail badly for a partly filled d shell, above all in the first row.", "CCSD(T)": "On restricted Hartree–Fock orbitals, in x2c-TZVPPall, plus MP2's change on going to x2c-QZVPPall with added diffuse functions. Hf to Hg instead have cc-pwCVTZ-PP and cc-pwCVQZ-PP, with core potentials. The valence is correlated, with any shells just under it, and the rest is frozen. It isn't extrapolated to a complete basis.", "thermal_terms": "An ideal gas at 1 bar, of rigid rotors with PBE0-D3(BJ)'s unscaled harmonic vibrations. The entropy of modes under about 100 cm⁻¹ is damped by Grimme's formula. Only one conformer counts, so entropies and free energies of floppy molecules are rough. All the methods share these terms, and the spin–orbit shift.", "charges_and_bond_orders": "Intrinsic charges and spin populations come from the DFT code's own form of intrinsic atomic orbitals, and bond orders are Wiberg–Mayer indices in similar orbitals.", "spin_orbit_coupling": "Its shift is that of self-consistent two-component PBE0, in a triple-zeta basis with spin–orbit core potentials on heavy atoms. A light degenerate radical has its first-order lowering instead, and a free F, Cl or Br atom has its hydride's shift plus that lowering (an atom's from the DFT code's built-in PBE atom)."}, "check_against_measurements": "This reaction counts as unchecked, as the check had too few cases like it. On 30 measured transition metals' bond enthalpies (nearly all to F, Cl or methyl, and none of them to Zr or Hf), ωB97M-V is off by a mean of 18 kJ/mol (4.8%), and passes the marks that were set beforehand.", "check_of_the_search": "Of 139 random reactions that were searched again, with 2.5 times the effort and other random starts, 0 of 263 species and 2 of 32 saddles came out over 4 kJ/mol lower. The largest fall in a barrier was 41 kJ/mol (13%). The reaction enthalpies moved by a mean of 0.1 kJ/mol (0.04%). That leaves out 1 whose repeat hadn't ended.", "doubts": ["Some of these results are doubtful; see the notes after them."], "products_less_reactants": {"enthalpy_at_298_K_kJ_per_mol": {"ωB97M-V": 615.5, "PBE0-D3(BJ)": 633.2, "r²SCAN-D4": 671.1, "ωB97M(2)": 640.1, "CCSD(T)": 635.3}, "agreement": "The 5 values agree on its sign. They span 56 kJ/mol, or 9% of ωB97M-V's.", "its_parts_kJ_per_mol": {"ωB97M-V electronic energy": 633.3, "spin–orbit shift": -7.1, "PBE0-D3(BJ) zero-point energy": -15.5, "heating to 298 K": 4.9}, "PBE0-D3(BJ)_entropy_at_298_K_J_per_mol_K": 155, "ωB97M-V_Gibbs_energy_at_1_bar_kJ_per_mol": {"298 K": 569, "500 K": 538, "700 K": 506}, "D3(BJ)_dispersion's_part_of_PBE0's_value_kJ_per_mol": 3.7}, "the_broken_bond_in_PBE0-D3(BJ)": {"ligand": "O", "distances_Å": {"Re–O": 1.69}, "bond_order": 1.61, "relaxed_force_constant_N_per_m": 923, "ligand's_intrinsic_charge_e": -0.59, "ligand's_Bader_charge_e": -0.83, "electronic_energy_to_part_the_unrelaxed_fragments_kJ_per_mol": 687, "their_relaxation_afterwards_kJ_per_mol": {"the rest": -36, "the ligand": 0}}, "ceilings_on_the_rate": {"method": "A rough ceiling, as no path was searched: the equilibrium constant, times the rate at which the two products would rejoin if every collision of hard spheres 5 Å across did so, and at most kT/h. A barrier to rejoining, a change of spin or the need to line up makes the real rate lower, perhaps by powers of ten. It's the forward rate alone, in the high-pressure limit, so a small molecule at a reactor's pressure can be far slower, and a surface far faster. The rates aren't checked against measurements, and an error of 10 kJ/mol changes one 8-fold at 300 °C. The methods share their entropies, whose error can be tenfold too, and isn't in the spread.", "200 °C": {"log10_of_the_rate_per_s": {"ωB97M-V": -49.8, "PBE0-D3(BJ)": -51.8, "r²SCAN-D4": -56.0, "ωB97M(2)": -52.5, "CCSD(T)": -52.0}, "spread_across_methods_in_powers_of_ten": 6.1, "in_ωB97M-V": {"set_by": "the products' parting", "ΔH_kJ_per_mol": 617, "log10_of_the_prefactor_of_exp(−ΔH/RT)_per_s": 18.2}}, "300 °C": {"log10_of_the_rate_per_s": {"ωB97M-V": -38.0, "PBE0-D3(BJ)": -39.6, "r²SCAN-D4": -43.1, "ωB97M(2)": -40.2, "CCSD(T)": -39.8}, "spread_across_methods_in_powers_of_ten": 5.1, "in_ωB97M-V": {"set_by": "the products' parting", "ΔH_kJ_per_mol": 617, "log10_of_the_prefactor_of_exp(−ΔH/RT)_per_s": 18.2}}, "400 °C": {"log10_of_the_rate_per_s": {"ωB97M-V": -29.7, "PBE0-D3(BJ)": -31.0, "r²SCAN-D4": -34.0, "ωB97M(2)": -31.6, "CCSD(T)": -31.2}, "spread_across_methods_in_powers_of_ten": 4.3, "in_ωB97M-V": {"set_by": "the products' parting", "ΔH_kJ_per_mol": 617, "log10_of_the_prefactor_of_exp(−ΔH/RT)_per_s": 18.2}}}, "species": [{"species": "ReO3Me", "name": "methyltrioxorhenium", "formula": "CH3O3Re", "spin": "singlet", "starts_relaxed": {"by the learned potential": 16, "by DFT, until clearly higher": 3}, "in_PBE0-D3(BJ)": {"bonds_to_the_centre": [{"ligand": "O", "count": 3, "distances_Å": {"Re–O": 1.69}, "bond_order": 1.61, "relaxed_force_constant_N_per_m": 923, "ligand's_intrinsic_charge_e": -0.59}, {"ligand": "Me", "count": 1, "distances_Å": {"Re–C": 2.067}, "bond_order": 0.85, "relaxed_force_constant_N_per_m": 270, "ligand's_intrinsic_charge_e": -0.21}], "angles_degrees": {"C–Re–O": [106], "O–Re–O": [113]}, "centre's_charge_e": {"intrinsic": 1.98, "Bader": 2.7}, "dipole_moment_D": 3.14, "highest_filled_level_eV": -9.68, "orbital_gap_eV": 6.84, "zero_point_energy_kJ_per_mol": 121.0, "entropy_at_298_K_J_per_mol_K": 327, "strongest_harmonic_infrared_bands_[cm⁻¹,km/mol]": [[271, 15], [585, 16], [1030, 357], [1076, 23], [1422, 19]], "atoms_Å": "Re 0.000 0.000 0.000; O 1.049 -1.204 -0.553; O -1.067 0.540 -1.194; O -0.783 -0.421 1.437; C 1.196 1.622 0.463; H 1.909 1.329 1.234; H 1.729 1.939 -0.435; H 0.567 2.435 0.828"}}, {"species": "ReO2Me", "name": "methyldioxorhenium", "formula": "CH3O2Re", "spin": "singlet", "spins_tried": ["singlet", "triplet"], "electronic_energies_of_other_low_spins_over_this_one_kJ_per_mol": {"triplet": {"ωB97M-V": 15.1, "PBE0-D3(BJ)": 6.7, "r²SCAN-D4": 11.0, "ωB97M(2)": 28.5}}, "starts_relaxed": {"by the learned potential": 50, "by DFT, until clearly higher": 10}, "in_PBE0-D3(BJ)": {"bonds_to_the_centre": [{"ligand": "O", "count": 2, "distances_Å": {"Re–O": 1.678}, "bond_order": 1.81, "relaxed_force_constant_N_per_m": 935, "ligand's_intrinsic_charge_e": -0.55}, {"ligand": "Me", "count": 1, "distances_Å": {"Re–C": 1.983}, "bond_order": 0.94, "relaxed_force_constant_N_per_m": 241, "ligand's_intrinsic_charge_e": -0.24}], "angles_degrees": {"C–Re–O": [118], "O–Re–O": [117]}, "centre's_charge_e": {"intrinsic": 1.34, "Bader": 1.95}, "dipole_moment_D": 4.13, "highest_filled_level_eV": -7.01, "orbital_gap_eV": 3.92, "zero_point_energy_kJ_per_mol": 105.5, "entropy_at_298_K_J_per_mol_K": 321, "strongest_harmonic_infrared_bands_[cm⁻¹,km/mol]": [[416, 48], [1028, 208], [1088, 51], [1213, 29], [1408, 21]], "atoms_Å": "Re 0.000 0.000 0.000; O -0.523 1.404 -0.756; O 1.632 -0.375 -0.116; C -1.004 -0.646 1.583; H -1.872 -0.104 1.948; H -0.509 -1.231 2.353; H -1.379 -1.391 0.774"}}, {"species": "O", "name": "oxygen atom", "formula": "O", "smiles": "[O]", "spin": "triplet", "⟨S²⟩_in_ωB97M-V": 2.004}], "notes_on_the_results": {"doubts": ["In ωB97M-V the triplet of ReO2Me is only 15 kJ/mol higher, which is too little to be sure of its spin."]}, "run_times": ["search over shapes, conformers and spins, with the learned potential OrbMol-v2, 2 runs (7 to 8 atoms): 22 to 58 s each on 4 vCPUs (AMD EPYC).", "PBE0-D3(BJ) relaxations and vibrations, in the DFT code, 3 runs (1 to 8 atoms): 5 to 2,082 s each on 4 vCPUs (AMD EPYC, Intel Xeon).", "single points in four functionals, with PBE0's charges and bond orders, in the DFT code, 4 runs (1 to 8 atoms): 4 to 237 s each on 4 vCPUs (AMD EPYC).", "PBE0 single points without and with spin–orbit coupling, in the DFT code, 3 runs (1 to 8 atoms): 5 to 15 s each on 4 vCPUs (AMD EPYC).", "CCSD(T) in a triple-zeta basis, and MP2 in a quadruple-zeta one, in the DFT code (8 atoms): 41 s on 16 vCPUs (AMD EPYC).", "CCSD(T) in a triple-zeta basis, and MP2 in a quadruple-zeta one, in the DFT code (7 atoms): 67 s on 8 vCPUs (AMD EPYC).", "CCSD(T) in a triple-zeta basis, and MP2 in a quadruple-zeta one, in the DFT code (1 atoms): 4 s on 4 vCPUs (AMD EPYC).", "PBE0-D3(BJ) single points of the two unrelaxed fragments, in the DFT code (7 atoms): 42 s on 4 vCPUs (AMD EPYC)."]}